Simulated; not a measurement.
{"formula": "GeTe", "space_group": "R3m", "property": "vacancy", "of": {"defect": "Te vacancy", "charge": 0}, "method": {"name": "r²SCAN+rVV10 supercell, relaxed in a fixed cell", "program": "dft", "known_error": "In 25 pure metals the vacancy's energy was 0.3 eV from the measured one on average and up to 1.1 eV off, and five vacancies other than O's in compounds with a gap were 0.2 to 1.1 eV too low; no alloy or metallic compound was checked, and of magnetic compounds only two oxides, whose O vacancies were 0.3 and 0.9 eV too high."}, "notes": ["It is in a supercell of 64 atoms that repeats every 12.0 Å.", "In the compound the chemical potential of Te is at most its element's, and wherever it is lower, the vacancy costs less by as much.", "Only the neutral defect was calculated, though in a crystal with a gap a charged one may cost less.", "The values leave out spin–orbit coupling.", "The remaining notes are on the crystal's structure and ground state.", "A real form can lie above another if it is made at high pressure or temperature. DFT can also misrank two forms, as r²SCAN puts rutile above anatase, and hcp Co above bcc.", "Without spin–orbit coupling, a narrow gap in r²SCAN+rVV10 of a compound of Sb, Te, Hg or Tl can be too wide as well as too narrow."], "caution": "The crystal's structure or ground state is in some doubt; see the notes after the results.", "structure": {"cell": {"a": 4.172, "c": 10.811}, "sites": [["Ge", "3a", 0, 0, 0], ["Te", "3a", 0, 0, 0.4677]], "relaxed_in": "r²SCAN+rVV10", "starting_structure": "a calculated one from the Materials Project"}, "values": {"formation_energy_with_its_atom_put_in_its_element_eV": 2.17, "element_as": "trigonal Te (space group P3_121)", "change_of_net_moment_muB": 0.0}, "ground_state": {"method": "r²SCAN+rVV10", "program": "dft", "energy_above_hull_meV_per_atom": 24, "magnetic_order": "none"}, "notes_on_the_results": {"notes": ["With no atom moved, it would take 2.95 eV in a run without spin, and perhaps less with spin.", "Relaxing moves the nearest atoms: 6 Ge by between 0.76 Å inwards and 0.28 Å outwards. The distances that shorten by 0.4 Å or more, to under 3.6 Å, are 4 Ge–Te from 3.23 to 2.78 Å, 2 Ge–Ge from 4.33 to 2.88 Å and 1 Ge–Ge from 4.17 to 2.92 Å.", "The crystal's gap in r²SCAN+rVV10 is 0.51 eV, and the vacancy leaves no level deep in it, and no free electrons or holes. Its filled levels lie in the valence band or near it, so any electrons that it frees have gone there.", "A learned potential (PET-OMat) gave DFT its first guess. It also pushed the atoms around this vacancy to look for other minima, and the lowest that it reached in that way led DFT to the form that counts. Such a search can miss a still lower one. Also relaxed: the same site from its first guess, 0.66 eV higher (its largest move is Ge's 0.36 Å).", "The remaining notes are on the crystal's structure and ground state.", "The crystal lies 24 meV per atom above another structure of this formula, one from Alexandria in space group R-3m, whose strongest bonds, judged by their lengths, form layers."]}, "run_times": {"this_property": ["The learned potential PET-OMat, relaxations of a supercell with a vacancy (63 atoms, 1 defect position): 42 s on 16 vCPUs (Intel Xeon).", "r²SCAN+rVV10 relaxation in a fixed cell, 4 runs (2×2×2 k-mesh): from 4.7 min (64 atoms, 4 steps) to 20 min (63 atoms, 9 steps) on 16 vCPUs (AMD EPYC), summing to 42 min.", "r²SCAN+rVV10 single point, 8 runs (63 atoms): from 86 s (2×2×2 k-mesh) to 7.4 min (2×2×2 k-mesh, spin-polarised) on 16 vCPUs (AMD EPYC), summing to 32 min.", "r²SCAN+rVV10 single point, 2 runs (2 atoms): 2 s (256 k-points) and 3 s (864 k-points) on 4 vCPUs (AMD EPYC).", "Together these used 20 vCPU-hours.", "Its runs, timed or not, include those on the perfect crystal, but not any shared ones behind its element's energy."]}}